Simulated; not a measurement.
{"formula": "HgCdTe2", "space_group": "P3m1", "property": "self-trapping of a carrier as a small polaron", "of": {"carrier": "hole"}, "method": {"name": "r²SCAN+rVV10 supercell at one k-point, searched from several distortions in PBEsol, with the carrier's self-interaction avoided by taking its energy from an orbital of the distorted, neutral cell and its forces from a run with a twentieth of it", "program": "VASP 6.6.1, with our DFT code for the permittivities", "known_error": "In 34 cases in oxides and halides, of which only three were free holes, it agreed with measurement on whether a carrier traps itself."}, "notes": ["The values leave out spin–orbit coupling.", "The remaining notes are on the crystal's structure and ground state.", "With spin–orbit coupling a gap in r²SCAN+rVV10 is usually too narrow, so it needn't be nearer the real one than the gap without."], "caution": "Some of these results are doubtful; see the notes after them.", "structure": {"cell": {"a": 4.606, "c": 7.556}, "sites": [["Hg", "1a", 0, 0, 0], ["Cd", "1b", "1/3", "2/3", 0.4985], ["Te", "1a", 0, 0, 0.3747], ["Te", "1b", "1/3", "2/3", 0.8731]], "relaxed_in": "r²SCAN+rVV10", "starting_structure": "a calculated one from the Open Quantum Materials Database"}, "values": {"trapping_energy_eV": 0.0}, "ground_state": {"method": "r²SCAN+rVV10", "program": "our DFT code", "energy_above_hull_meV_per_atom": 9, "magnetic_order": "none"}, "notes_on_the_results": {"notes": ["The supercell has 48 atoms, and its images lie 11.9 Å apart. In that cell, at one mean-value k-point, away from Γ, VASP relaxed five starting distortions with PBEsol, in which none bound the hole, and then the likeliest of them with r²SCAN+rVV10. In r²SCAN+rVV10, at that k-point, the undistorted cell's highest filled orbital is 76% on Te, 18% on Hg and 6% on Cd, counting only what lies within spheres about the atoms.", "No self-trapped hole was found. From the likeliest starting structure it spread too far to count as localised in both functionals, even when the forces that it exerts on the atoms were artificially increased. So the trapping energy is given as 0. A large polaron, wider than the cell, isn't ruled out.", "A starting distortion around a single atom was calculated for Te, and for no other element. The valence-band top is mixed with Hg's 5d levels, which r²SCAN+rVV10 puts too high. That favours a free hole, so a hole that would trap itself may have been missed.", "Another form of this crystal is 5 meV per atom lower, so this one may be unstable to a distortion that this supercell can't hold.", "The remaining notes are on the crystal's structure and ground state.", "In r²SCAN+rVV10, a gap as narrow as this crystal's is often half the real one, or less."]}, "run_times": {"this_property": ["Our DFT code, r²SCAN single point, 2 runs (4 atoms): 4 s (75 k-points) and 8 s (320 k-points) on 4 vCPUs (AMD EPYC).", "Our DFT code, r²SCAN single point with band energies, 3 runs (4 atoms, 196 k-points): from 7 s (bands at 7 k-points) to 11 s (bands at 117 k-points) on 4 vCPUs (AMD EPYC), summing to 25 s.", "Our DFT code, r²SCAN DFPT permittivity and Born charges with their ground state (4 atoms, 75 k-points): 2.5 min on 4 vCPUs (AMD EPYC).", "Our DFT code, r²SCAN DFPT Γ-point phonons with their ground state (4 atoms, 75 k-points): 6.7 min on 4 vCPUs (AMD EPYC)."]}}